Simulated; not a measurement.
{"title": "The binding of Ru–Ti pairs in Cu", "host": {"structure": "face-centred cubic", "space_group": "Fm-3m (225)", "sites_in_the_supercell": 108, "its_shortest_side_Å": 10.7}, "method": "Plane-wave PAW DFT in VASP 6.6.1, at 0 K and with no zero-point energy, in one periodic supercell of the ideal crystal. The learned potential PET-MAD proposed starts, and r²SCAN relaxed them. PBEsol and RPBE are single points on those structures, scaled to each one's own volume, and might themselves prefer others. All three share r²SCAN's corrections for a denser k-mesh and for elastic images. Relaxations were at a fixed lattice, at 420 eV on a 2×2×2 shifted mesh. The pairs' began shaken, and any symmetry that they nearly ended with was then made exact. The guests' values are from final single points at 500 eV, on a 4×4×4 shifted mesh, with Gaussian smearing of 0.2 eV extrapolated to none. The denser mesh is 6×6×6 shifted, with r²SCAN's density held, so VASP warns of its stress and forces, which aren't used. The potential relaxed 16 placings of the pair, and r²SCAN 3 of those: the nearest few, and the potential's lowest. So a lower form, or a bound one further apart, can have been missed. Alone, Ru and Ti were relaxed with spin. No lone moment over 0.15 μB lasted, so the pairs were first relaxed without spin, and their final points started with moments of one sign. A run with spin began with a few cycles of PBEsol+U, which aren't meant to converge, so that its moments started full. No value has a U.", "definitions": "A binding energy is the total energy of the two lone guests' cells, less that of the pair's cell and the perfect one, so it's positive where they attract. It's corrected for each cell's elastic energy with its periodic images, by point dipoles in an anisotropic continuum, from r²SCAN's stresses and stiffness in all three methods. Each guest is on the site that r²SCAN found lowest for it alone, of those listed as tried, and may shift in a pair. Only the lowest place of each sort is given, and another, such as a second kind of void, can lie within 0.03 eV. The host lacks only the atoms that the guests replace. No further vacancy, antisite or third guest takes part, and nothing precipitates, though any of those may lie far lower. Spins are collinear, with no spin–orbit coupling. A relaxation volume is that by which the free crystal would swell, and a moment is that in the atom's own sphere. A guest's neighbours are the host's atoms up to 0.35 Å beyond its nearest. A lone guest's offset of under 0.1 Å from its site may only be left from a shaken start.", "lab_check": "Pairs of two substitutional guests narrowly missed one of our marks against measurements. For five first-neighbour pairs of In in Cu and Ag, measured by perturbed angular correlation (tabulated by Baumvol et al., Phys. Rev. B 22, 5115), r²SCAN's mean error is 0.032 eV, or 29% of their mean binding, where the mark was 30%. But its mean error in their differences is 78% of the mean difference, where the mark was 70%. The sign is right in those five, and in five of six others of In in Ag (measured by Sternik and Królas). The sixth, In–Mn, attracts in the lab, while r²SCAN finds next to no binding. No other host, and no non-metal guest, was checked.", "known_errors": "The cell's size is probably the largest error. Going from 108 to 256 atoms moved r²SCAN's binding energy of the closest pair by 0.004 eV (2%) for Al–Al in Cu and 0.005 (10%) for Cu–Cu in Al, but by 0.08 (48%) for Ti–O in Al, whose greatest fell by 0.06 (60%). So one of under about 0.1 eV may be the cell's, even where the methods agree. Relaxing at the coarser settings can leave 0.02 eV, which is 20% of a weak binding of 0.1 eV. In five cases, denser meshes moved r²SCAN's by up to 0.024 eV (at most 14% of a case's largest), and the other two methods', with the shared correction, by up to 0.04 (at most 42%). In two, a higher cutoff with harder datasets moved them by up to 0.008 eV (5%). Those tests moved a lone guest's relaxation volume by up to 1.3 Å³ (20%). A harder search with the same potential, from another seed, found no lower pair in 6 of 6 cases. All these tests were in Al or Cu, but for one of the self-consistent mesh in Mo. Halving the smearing moves a binding energy by 0.005 eV on average (5% of a weak one), and by up to 0.025. No second code has repeated these values.", "host's_volume_per_atom_Å³": {"r²SCAN": 11.39, "PBEsol": 11.31, "RPBE": 12.41}, "lone_guests_in_r²SCAN": {"Ru": {"site": "in place of Cu", "neighbours_Å": "12 Cu at 2.56", "off_its_site_Å": 0.0, "Bader_charge": -0.26, "moment_μB": 0.0, "relaxation_volume_Å³": 3.2, "principal_elastic_dipoles_eV": [3.3, 3.3, 3.3]}, "Ti": {"site": "in place of Cu", "neighbours_Å": "12 Cu at 2.57", "off_its_site_Å": 0.0, "Bader_charge": 1.39, "moment_μB": 0.0, "relaxation_volume_Å³": 5.2, "principal_elastic_dipoles_eV": [5.3, 5.3, 5.3]}}, "pairs": [{"distance_Å": 2.34, "binding_energy_eV": {"r²SCAN": 0.808, "PBEsol": 0.762, "RPBE": 0.806}, "of_which_the_corrections_eV": {"for_images": 0.01, "to_the_densest_mesh": -0.027}, "r²SCAN": {"their_sites'_distance_Å": 2.53, "shared_neighbours": 4, "change_in_relaxation_volume_Å³": 0.1, "host's_largest_move_Å": 0.12, "Ru": {"neighbours_Å": "2 Cu at 2.56, 4 Cu at 2.59, 4 Cu at 2.60, 1 Cu at 2.63", "off_its_site_Å": 0.08, "Bader_charge": -0.41, "moment_μB": 0.0}, "Ti": {"neighbours_Å": "6 Cu at 2.58, 4 Cu at 2.62, 1 Cu at 2.66", "off_its_site_Å": 0.11, "Bader_charge": 1.37, "moment_μB": 0.0}}}, {"distance_Å": 3.61, "binding_energy_eV": {"r²SCAN": 0.098, "PBEsol": 0.081, "RPBE": 0.103}, "of_which_the_corrections_eV": {"for_images": 0.006, "to_the_densest_mesh": -0.024}, "r²SCAN": {"their_sites'_distance_Å": 3.57, "shared_neighbours": 4, "change_in_relaxation_volume_Å³": 0.0, "host's_largest_move_Å": 0.05, "Ru": {"neighbours_Å": "4 Cu at 2.55, 8 Cu at 2.56", "off_its_site_Å": 0.02, "Bader_charge": -0.25, "moment_μB": 0.0}, "Ti": {"neighbours_Å": "4 Cu at 2.56, 8 Cu at 2.58", "off_its_site_Å": 0.02, "Bader_charge": 1.4, "moment_μB": 0.0}}}, {"distance_Å": 4.4, "binding_energy_eV": {"r²SCAN": 0.091, "PBEsol": 0.093, "RPBE": 0.098}, "of_which_the_corrections_eV": {"for_images": 0.007, "to_the_densest_mesh": -0.014}, "r²SCAN": {"their_sites'_distance_Å": 4.37, "shared_neighbours": 2, "change_in_relaxation_volume_Å³": -0.1, "host's_largest_move_Å": 0.05, "Ru": {"neighbours_Å": "5 Cu at 2.55, 6 Cu at 2.56, 1 Cu at 2.57", "off_its_site_Å": 0.01, "Bader_charge": -0.25, "moment_μB": 0.0}, "Ti": {"neighbours_Å": "5 Cu at 2.56, 6 Cu at 2.57, 1 Cu at 2.58", "off_its_site_Å": 0.01, "Bader_charge": 1.39, "moment_μB": 0.0}}}], "greatest_binding_energy_of_these_eV": {"r²SCAN": 0.808, "PBEsol": 0.762, "RPBE": 0.806}, "the_methods'_agreement": {"the_closest_form": "attracts in r²SCAN, PBEsol and RPBE", "each_method's_lowest_form": "attracts in r²SCAN, PBEsol and RPBE", "methods_that_prefer_another_form_than_r²SCAN's_by_over_0.02_eV": "none"}, "pairing_constant": {"about": "The number of pairs over the product of the lone guests' numbers, all three counted per host atom, in a dilute solution at equilibrium. It's summed over the listed forms that bind, each by its number of orientations, and has no vibrational or magnetic entropy, so it's good only to an order of magnitude at best. It's less sure where a lone guest rattles on its site, as F does in Cu, whose 24 orientations could as well count as one. The guests may not move fast enough to reach it.", "log10_at_100_°C": {"r²SCAN": 12.0, "PBEsol": 11.4, "RPBE": 12.0}, "log10_at_400_°C": {"r²SCAN": 7.1, "PBEsol": 6.8, "RPBE": 7.1}}, "atoms_near_r²SCAN's_lowest_pair_Å": "Ru 0.00 0.00 0.00; Ti 1.65 -1.65 0.00; Cu 1.76 1.86 0.00; Cu -1.86 -1.76 0.00; Cu 1.77 0.11 1.88; Cu 1.77 0.11 -1.88; Cu -0.11 -1.77 1.88; Cu -0.11 -1.77 -1.88; Cu 3.55 0.10 0.00; Cu -0.10 -3.55 0.00; Cu -1.86 0.06 1.81; Cu -0.06 1.86 1.81; Cu -1.86 0.06 -1.81; Cu -0.06 1.86 -1.81; Cu 1.73 -3.54 1.81; Cu 1.73 -3.54 -1.81; Cu 3.54 -1.73 1.81; Cu 3.54 -1.73 -1.81; Cu -1.86 1.86 0.00; Cu 3.53 -3.53 0.00", "doubts": ["Some of these results are doubtful; see the notes after them."], "notes_on_the_results": {"doubts": ["r²SCAN's binding energy is still +0.09 eV in the farthest form, so further shells, and the guests' periodic images, may matter too."]}, "run_times": ["a reference's energy against its size, by r²SCAN in VASP (1 atoms): 138 s on 32 vCPUs (AMD EPYC).", "a reference's energy against its size, by PBEsol in VASP (1 atoms): 50 s on 32 vCPUs (AMD EPYC).", "a reference's energy against its size, by RPBE in VASP (1 atoms): 55 s on 32 vCPUs (AMD EPYC).", "a relaxation by r²SCAN at the quick settings, in VASP, 6 runs (108 atoms): 539 to 3,537 s each on 32 vCPUs (AMD EPYC).", "the strained host, for its stiffness, by r²SCAN in VASP, 6 runs (1 atoms): 391 to 592 s each on 32 vCPUs (AMD EPYC).", "tests of the perfect cell for a distortion and a moment, by r²SCAN in VASP (108 atoms): 4,659 s on 32 vCPUs (AMD EPYC).", "a single point by r²SCAN at the final settings, and on a denser mesh with its density held, in VASP, 6 runs (108 atoms): 1,331 to 19,805 s each on 32 vCPUs (AMD EPYC).", "a search with the learned potential PET-MAD, 3 runs: 29 to 57 s each on 8 vCPUs (AMD EPYC, Intel Xeon).", "a single point by PBEsol at the final settings, in VASP, 6 runs (108 atoms): 366 to 2,178 s each on 32 vCPUs (AMD EPYC, Intel Xeon).", "a single point by RPBE at the final settings, in VASP, 6 runs (108 atoms): 449 to 3,613 s each on 32 vCPUs (AMD EPYC, Intel Xeon)."]}